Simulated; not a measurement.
{"formula": "InGa", "space_group": "C2/m", "property": "plasma frequency and Fermi velocity", "method": {"name": "r²SCAN", "program": "The DFT code and BoltzTraP2 26.3.1", "known_error": "In our tests on 28 metals, its plasma frequencies missed the measured ones by 13% in the median and were mostly too high, most of all in the magnets Fe and FeSn, at 1.7 and 2.6 times the measured."}, "notes": ["BoltzTraP2 interpolated the bands from 4632 irreducible k-points. The sums over the Fermi surface are at 300 K, without spin–orbit coupling. The plasma frequency is Drude's, unscreened. All electrons are taken to have one mean free path λ, which isn't calculated. Correlations that make electrons heavier are left out."], "caution": "The crystal's structure or ground state is in some doubt; see the notes after the results.", "values": {"plasma_frequency_eV": 8.92, "rms_fermi_velocity_1e5_m_per_s": 13.3, "resistivity_times_mean_free_path_1e-16_ohm_m2": 8.62, "lowest_plasma_frequency_eV": 8.37, "highest_plasma_frequency_eV": 9.54, "resistivity_times_mean_free_path_along_best_axis_1e-16_ohm_m2": 7.86, "resistivity_times_mean_free_path_along_worst_axis_1e-16_ohm_m2": 9.22}, "structure": {"cell": {"a": 6.483, "b": 9.31, "c": 3.02, "beta": 96.77}, "sites": [["In", "4g", 0, 0.2006, 0], ["Ga", "4i", 0.3302, 0, 0.2166]], "relaxed_in": "r²SCAN", "starting_structure": "a calculated one from the Alexandria database"}, "ground_state": {"method": "r²SCAN", "program": "dft", "energy_above_hull_meV_per_atom": 73, "magnetic_order": "none"}, "notes_on_the_results": {"notes": ["The plasma frequency is 9.54 eV along b, 8.82 at 9° from a and 8.37 at 9° from the normal to the ab plane, with a root mean square of 8.92. On their own k-mesh, these sums have 0.39 states per eV and atom at the Fermi level.", "The resistivity times λ is 7.86 × 10⁻¹⁶ Ω m² along b, 8.91 at 19° from a and 9.22 at 19° from the normal to the ab plane, with a harmonic mean of 8.62.", "The remaining notes are on the crystal's structure and ground state.", "The crystal's relaxation moved far from the starting structure."]}, "run_times": {"this_property": ["r²SCAN single point with band energies, 4 runs (4 atoms, 504 k-points): from 20 s (bands at 228 k-points) to 25 s (bands at 320 k-points) on 4 vCPUs (Intel Xeon), summing to 93 s.", "r²SCAN single point with band energies, 4 runs (4 atoms, 504 k-points): from 7 s (bands at 1,689 k-points) to 18 s (bands at 2,316 k-points) on 16 vCPUs, summing to 43 s.", "BoltzTraP2, band interpolation and Boltzmann transport, 3 runs (4 atoms, 4 bands): from 7 s (228 irreducible k-points) to 17 s (1,689 irreducible k-points) on 4 vCPUs (AMD EPYC), summing to 32 s.", "BoltzTraP2, band interpolation and Boltzmann transport (4 atoms, 4 bands, 4,632 irreducible k-points): 53 s on 32 vCPUs (AMD EPYC).", "Together these used 48 vCPU-minutes."]}}